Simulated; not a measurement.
{"fragment": "CH2C(CH2)NC", "formula": "C4H4N", "face": "NiSi(111)", "about": "Part of a network of reactions for the thermal atomic layer deposition of NiSi on itself. The slab was cut from the crystal at rev-vdW-DF2's lattice (a = 5.156, b = 3.364, c = 5.600 Å), and is 8.2 Å thick, with its lowest 57% of atoms held and Ni and Si outermost. In rev-vdW-DF2 it had the lowest surface energy, by only 1 to 3%, of 39 endings of 9 low-index faces that aren't polar, each in its smallest cell, at chemical potentials midway between those of the film's equilibria with its two neighbouring solids. In rev-vdW-DF2's tests of this slab with Cl, CO and an adatom, a finer k-mesh than the energies' moved an energy of adsorption by up to 0.01 eV (0.8%), a wider cell (where the site was the same) by 0.009 eV (0.7%), and more held layers by 0.03 eV (2.3%), where the percentages are of those energies' mean size.", "method": "Plane-wave PAW DFT. rev-vdW-DF2 made the structures and vibrations, from starts that learned potentials proposed, and r²SCAN+rVV10, optB88-vdW and RPBE are single points on those structures. optB88-vdW is close kin to rev-vdW-DF2, so their agreement shows little, and RPBE has no dispersion, so it binds large fragments too weakly. A star marks what is adsorbed. Each fragment is alone in its cell on a clean face, where a film that grows is crowded and rough. Energies are electronic, with no zero-point energy unless they say so. The slab is Ni42Si48, with its lowest 51 atoms held, in a cell of 1.16 nm² by 25 Å, with a dipole correction. Its k-mesh is 2×2 shifted for structures and 3×3 shifted for energies, which are extrapolated from a Gaussian smearing of 0.2 eV. Each energy had a search for lower electronic states. rev-vdW-DF2's also tested for a magnet, and the other methods have spin only where it found one. Free molecules and solids were relaxed in rev-vdW-DF2 too, in cells and meshes of their own, and each method has one cutoff for them and the slab. Atoms count as bonded within 1.22 times the sum of their covalent radii plus 0.1 Å, and hollows of different stacking aren't told apart. Wavenumbers are with the slab held still, so by the reduced mass the stretch of a bond to one of its atoms is too low, by up to about half where that atom is much the lighter.", "search": "The learned potential PET-MAD relaxed 112 starts, which were made by docking it at random sites. It then tried 96 changes to the lowest. Another learned potential relaxed 144 more starts. DFT relaxed 5 of the proposed structures.", "known_errors": ["Against 9 binding energies of H, O and small molecules on Ru, Rh and Ir, derived from measurements, the mean absolute error was 0.33 eV (29% of the mean size) in rev-vdW-DF2, 0.49 (43%) in r²SCAN+rVV10, 0.33 (29%) in optB88-vdW and 0.29 (25%) in RPBE. In rev-vdW-DF2, all of them were too strong. RPBE's error is mostly that of NH₃ and two alkanes, which it binds too weakly or not at all. In rev-vdW-DF2, 7 differences between them of over 0.2 eV (0.61 on average) were 25% off, and 100% had the right sign. So rev-vdW-DF2 missed our pass mark (0.2 eV and 25%, with differences under 50% off and 85% right in sign). Trends between faces are barely tested. No measured case had a halogen, a precursor or a large ligand, or was on Mo or a compound.", "A random 75 early fragments were searched again, about three times as hard and from another seed. In rev-vdW-DF2 that found a state over 0.1 eV lower (3% of a mean formation energy) in 6 of them, by at most 0.8 eV. The larger ones among them had had about 50 to 65 starts on PET-MAD, where later ones have 112."], "first_starts_that_became_something_else_on_PET-MAD": {"CH2CCH2* + CN*": 3, "cyclo[C(NC)CH2CH2]*": 1}, "formation_energy_eV": {"reaction": "4 CH4(g) + NH3(g) → CH2C(CH2)NC* + 7.5 H2(g)", "rev-vdW-DF2": 4.68, "r²SCAN+rVV10": 5.12, "optB88-vdW": 4.65, "RPBE": 6.44, "range": "1.79 eV, 34% of their mean size (0.47 eV without RPBE)", "signs": "agree"}, "in_rev-vdW-DF2": {"bonded": "C to 1 Ni and 2 Si; N to 1 Si; C to 1 Si (×2)", "bonds_to_the_slab_Å": {"C1–Si(s)": [1.84, 2.39], "C1–Ni(s)": [1.86], "N2–Si(s)": [1.9], "C4–Si(s)": [2.0], "C7–Si(s)": [2.05]}, "own_bonds_Å": {"C1–N2": 1.36, "N2–C3": 1.36, "C3–C4": 1.45, "C4–H5": 1.1, "C4–H6": 1.1, "C3–C7": 1.45, "C7–H8": 1.1, "C7–H9": 1.09}, "bader_charge_e": -2.3, "bader_charges_e": {"C1": -0.51, "N2": -1.43, "C3": 0.45, "C4": -0.52, "H5": 0.04, "H6": 0.05, "C7": -0.47, "H8": 0.05, "H9": 0.04}, "work_function_eV": {"clean": 4.92, "with_it": 4.38}, "d_band_centre_of_the_bonded_atoms_when_clean_eV": -2.02, "largest_move_of_a_slab_atom_Å": 0.3, "poses_and_their_eV_above_it_on_the_structures_mesh": [["C to 1 Ni and 2 Si; N to 1 Si; C to 1 Si (×2)", 0.0], ["C to 1 Ni; C to 1 Si (×3)", 0.63], ["C to 1 Ni and 2 Si; N to 1 Si; C to 1 Ni; C to 1 Si", 0.8], ["C to 1 Ni; C to 1 Si (×2)", 0.89]], "structure_Å": "C1 0.00 0.00 0.72; N2 0.77 1.04 1.16; C3 1.99 0.99 1.75; C4 2.65 -0.30 1.87; H5 3.53 -0.31 2.52; H6 1.96 -1.13 2.11; C7 2.69 2.26 1.84; H8 2.04 3.10 2.13; H9 3.60 2.22 2.46; Si(s) 0.46 2.05 -0.42; Si(s) 0.00 -1.65 -0.12; Ni(s) -1.55 0.35 -0.25; Si(s) 3.22 -0.59 -0.02; Si(s) 3.31 2.63 -0.07"}, "run_times": ["a search for a fragment's poses with the learned potential PET-MAD (99 atoms): 763 s on 16 vCPUs (AMD EPYC).", "relaxations with a learned potential, and not DFT (99 atoms): 15 s on one shared H100.", "rev-vdW-DF2 relaxation of a slab, 6 runs (90 to 99 atoms): 40 to 152 s each on 16 vCPUs (AMD EPYC, Intel Xeon).", "rev-vdW-DF2 single point on a slab, with a search for lower electronic states, 3 runs (90 to 99 atoms): 27 to 559 s each on 16 vCPUs (AMD EPYC, Intel Xeon).", "r²SCAN+rVV10 single point on a slab, with a search for lower electronic states, 2 runs (90 to 99 atoms): 126 to 141 s each on 16 vCPUs (AMD EPYC).", "optB88-vdW single point on a slab, with a search for lower electronic states, 2 runs (90 to 99 atoms): 44 to 65 s each on 16 vCPUs (AMD EPYC, Intel Xeon).", "RPBE single point on a slab, with a search for lower electronic states, 2 runs (90 to 99 atoms): 29 to 53 s each on 16 vCPUs (AMD EPYC, Intel Xeon).", "rev-vdW-DF2 force constants of an adsorbate by finite differences in the DFT code, 2 runs (99 atoms): 559 to 1,655 s each on 16 vCPUs (AMD EPYC, Intel Xeon)."]}